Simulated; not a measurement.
{"material": "NbN on GaN(10-10)", "family": "contacts to nitride semiconductors", "design": {"semiconductor": "GaN", "face": "(10-10)", "contact": "NbN"}, "name": "NbN on GaN(10-10)", "semiconductor": "GaN", "semiconductor_face": "(10-10)", "contact": "NbN", "contact_structure": "rock salt", "contact_space_group": "Fm-3m", "spin": "none, so any magnetic order is left out", "terminating_element": null, "segregated_element": null, "method": "Periodic cells of alternating semiconductor and contact, each with two interfaces and its own orientation of the contact, which takes the strain. The learned potential PET-MAD chose each cell's endings and arrangement. Our DFT code then relaxed all but the semiconductor's middle in r²SCAN (PAW, 480 eV). A barrier joins r²SCAN's Fermi level to the bulk's HSE06 band edges through the electrostatic potential in that middle, with spin–orbit coupling in the valence edge. It and the interface energy are means of the cell's two interfaces. The interface energy is against the bulk semiconductor and a bulk supercell of the strained contact that is free to distort, at the chemical potentials given, which are in the middle of any range that is left free, and against the pure element for any added atoms. That supercell has the area in which the cell was searched, and is at least 8 Å thick. The interface energy with no reservoir has each cell at the potentials that favour it least, of those that the two crystals allow. A relaxation has settled once its forces are under 0.12 eV/Å and the next step promises under 0.03 eV, or once they are under 0.35 eV/Å and two steps have gained under 0.03 eV.", "check_against_measurements": {"summary": "This method failed its comparison with measurements on such contacts. Against published electron barriers of 13 contacts on GaN and AlN, it was 1.16 eV off (root mean square), though studies of n-type and p-type layers differ by more than that among themselves. Within one study, the difference between two contacts was 1.00 eV off, which is worse than the 0.42 eV of predicting none. AlGaN₂, BN, most compounds and interface energies are unchecked. That comparison came before the search was made to favour stoichiometric faces, and a rerun of most of its cases was still worse than predicting none. The calculated gaps of GaN and AlN are 3.15 and 5.61 eV, against a measured 3.43 (Liu et al., MRS Proceedings) and 6.02 (Physical Review B 82, 075208, 2010). So these values are this method's, and aren't known to be a real contact's.", "properties": {}}, "notes": ["with one cell, the barrier is that of the arrangement found, and another search could give a different one", "every interface is clean and at 0 K; the search lets the outer 3 to 4 Å of each crystal mix, which for a reactive metal can take up most or all of the contact, as that may be only 11 Å thick", "the search is short and can miss the lowest arrangement, and the barriers have no image lowering or band bending", "the k-mesh is shifted to leave out the zone's centre, so states at a band's very edge aren't sampled; a negative barrier means that the Fermi level lies in the band, and its size is rough", "VASP supplied the band edges' small steps from the k-mesh to the true extrema, and the spin–orbit shift"], "caution": "Some of these results are doubtful; see the notes after them.", "electron_barrier_eV": 1.05, "hole_barrier_eV": 2.1, "hse06_band_gap_eV": 3.15, "interface_energy_J_per_m2": 1.13, "interface_energy_with_no_reservoir_J_per_m2": 1.61, "values_are": "means over the cells", "cells_without_a_result": 0, "barrier_standard_error_eV": 0.36, "barrier_standard_error_is": "from the difference between a cell's two interfaces", "chemical_potentials_against_the_elements_eV": {"Ga": -0.65, "N": -0.65, "Nb": -1.56}, "cells": [{"contact_face": "(111)", "contact_strains_percent": [2.2, -3.9], "area_angstrom2": 33.1, "formula": "Ga34N55Nb18", "electron_barrier_eV": 1.05, "hole_barrier_eV": 2.1, "interface_energy_J_per_m2": 1.13, "rough_electron_barriers_at_the_semiconductors_upper_and_lower_faces_from_the_field_in_its_middle_eV": [0.69, 1.41], "k_mesh": [6, 6, 1], "largest_force_eV_per_angstrom": 0.327, "relaxation_settled": false, "thickest_mixed_layer_angstrom": 0.0, "contact_atoms": 38, "contact_atoms_over_3.6_angstrom_from_the_semiconductors": 25, "structure_from_the_learned_potential": {"lattice_angstrom": [[3.188, 5.194, 0.0], [-3.188, 5.194, 0.0], [-1.594, 2.111, 36.938]], "species": ["Nb", "Nb", "Nb", "Nb", "N", "N", "N", "N", "Nb", "Nb", "N", "N", "N", "Ga", "Ga", "Ga", "Ga", "N", "N", "N", "N", "Ga", "Ga", "Ga", "Ga", "N", "N", "N", "N", "Ga", "Ga", "Ga", "N", "Ga", "N", "Ga", "N", "Ga", "N", "Ga", "N", "Ga", "N", "Ga", "N", "Ga", "N", "Ga", "N", "Ga", "N", "Ga", "N", "Ga", "N", "Ga", "N", "Ga", "N", "Ga", "N", "Ga", "N", "Ga", "Ga", "N", "N", "N", "N", "Ga", "Ga", "Ga", "Ga", "N", "N", "N", "N", "Ga", "Ga", "Nb", "Nb", "N", "N", "N", "N", "Nb", "Nb", "N", "N", "N", "N", "Nb", "Nb", "Nb", "Nb", "N", "N", "N", "N", "Nb", "Nb", "Nb", "Nb", "N", "N", "N", "N"], "cartesian_positions_angstrom": [[-1.645, 6.049, -15.899], [1.636, 6.049, -15.902], [-0.002, 3.289, -15.749], [-0.001, 8.559, -15.58], [-0.003, 6.788, -14.732], [1.564, 4.312, -14.6], [-1.572, 4.309, -14.6], [-0.005, 1.608, -14.556], [-0.003, 10.415, -13.396], [-0.002, 5.028, -13.118], [-0.0, 3.353, -12.368], [1.612, 5.819, -12.04], [-1.616, 5.82, -12.039], [-1.392, 7.817, -11.889], [1.395, 7.814, -11.884], [1.604, 5.182, -10.137], [-1.604, 5.183, -10.138], [1.624, 3.231, -10.042], [-1.624, 3.232, -10.041], [-0.001, 5.822, -9.229], [-0.001, 0.642, -9.22], [0.0, 2.6, -9.197], [-0.0, 7.781, -9.122], [-0.0, 5.181, -7.366], [-0.0, 10.389, -7.361], [-0.0, 3.229, -7.348], [-0.0, 8.433, -7.312], [-1.592, 5.832, -6.449], [1.591, 5.832, -6.449], [-1.599, 7.789, -6.422], [1.6, 7.789, -6.422], [1.594, 5.195, -4.6], [1.592, 3.24, -4.592], [-1.594, 5.195, -4.6], [-1.593, 3.24, -4.592], [0.0, 2.599, -3.682], [0.0, 0.642, -3.682], [0.0, 7.792, -3.682], [0.0, 5.836, -3.682], [0.0, 0.002, -1.841], [0.0, 8.433, -1.841], [0.0, 5.196, -1.841], [0.0, 3.239, -1.841], [1.594, 2.599, -0.92], [-1.594, 5.836, -0.92], [-1.594, 2.599, -0.92], [1.594, 5.836, -0.92], [-1.594, 5.196, 0.92], [-1.594, 3.239, 0.92], [1.594, 5.196, 0.92], [1.594, 3.239, 0.92], [0.0, 7.792, 1.841], [0.0, 5.836, 1.841], [0.0, 2.599, 1.841], [0.0, 0.642, 1.841], [0.0, 5.196, 3.682], [0.0, 3.239, 3.682], [0.0, 0.002, 3.682], [0.0, 8.433, 3.682], [-1.594, 2.598, 4.589], [1.594, 5.839, 4.6], [1.595, 2.599, 4.589], [-1.594, 5.839, 4.599], [1.595, 5.189, 6.403], [-1.594, 5.188, 6.402], [1.595, 3.235, 6.473], [-1.594, 3.234, 6.474], [-0.001, 5.83, 7.326], [0.001, 0.636, 7.326], [0.0, 7.778, 7.36], [0.002, 2.584, 7.36], [0.004, 10.376, 9.112], [0.001, 5.182, 9.112], [-0.001, 8.442, 9.28], [0.004, 3.248, 9.28], [1.596, 5.874, 9.958], [-1.593, 5.867, 9.973], [-1.592, 7.854, 10.191], [1.596, 7.861, 10.182], [1.594, 5.705, 11.954], [-1.594, 5.697, 11.975], [-1.594, 7.627, 12.192], [1.594, 7.639, 12.183], [-0.007, 9.929, 12.273], [0.007, 4.735, 12.273], [-0.006, 3.068, 13.637], [0.006, 8.263, 13.637], [-1.595, 4.066, 14.65], [1.593, 4.026, 14.68], [0.012, 1.386, 14.823], [-0.014, 6.578, 14.821], [1.592, 7.472, 15.941], [0.004, 9.964, 15.873], [-0.008, 4.77, 15.873], [-1.593, 7.486, 16.056], [-0.065, 3.12, 17.288], [-1.597, 5.632, 17.306], [1.591, 5.652, 17.264], [0.062, 8.316, 17.289], [-0.007, 6.6, 18.577], [1.593, 3.775, 18.542], [-1.595, 3.83, 18.703], [0.003, 1.406, 18.577], [1.591, 7.166, 19.884], [-0.067, 9.976, 19.802], [0.062, 4.782, 19.802], [-1.598, 7.233, 19.898]]}, "structure_relaxed_in_r2scan": {"lattice_angstrom": [[3.188, 5.194, 0.0], [-3.188, 5.194, 0.0], [-1.663, 2.164, 36.731]], "species": ["Nb", "Nb", "Nb", "Nb", "N", "N", "N", "N", "Nb", "Nb", "N", "N", "N", "Ga", "Ga", "Ga", "Ga", "N", "N", "N", "N", "Ga", "Ga", "Ga", "Ga", "N", "N", "N", "N", "Ga", "Ga", "Ga", "N", "Ga", "N", "Ga", "N", "Ga", "N", "Ga", "N", "Ga", "N", "Ga", "N", "Ga", "N", "Ga", "N", "Ga", "N", "Ga", "N", "Ga", "N", "Ga", "N", "Ga", "N", "Ga", "N", "Ga", "N", "Ga", "Ga", "N", "N", "N", "N", "Ga", "Ga", "Ga", "Ga", "N", "N", "N", "N", "Ga", "Ga", "Nb", "Nb", "N", "N", "N", "N", "Nb", "Nb", "N", "N", "N", "N", "Nb", "Nb", "Nb", "Nb", "N", "N", "N", "N", "Nb", "Nb", "Nb", "Nb", "N", "N", "N", "N"], "cartesian_positions_angstrom": [[-1.671, 6.194, -15.801], [1.649, 6.06, -15.986], [0.104, 3.33, -15.777], [0.009, 8.631, -15.666], [0.028, 6.862, -14.801], [1.62, 4.378, -14.584], [-1.598, 4.382, -14.596], [-0.062, 1.696, -14.546], [-0.002, 10.523, -13.383], [-0.001, 4.944, -13.199], [0.007, 3.335, -12.371], [1.608, 5.844, -12.028], [-1.609, 5.84, -12.033], [-1.381, 7.806, -11.866], [1.392, 7.802, -11.871], [1.603, 5.192, -10.152], [-1.602, 5.192, -10.151], [1.63, 3.246, -10.02], [-1.627, 3.246, -10.023], [0.001, 5.831, -9.226], [0.001, 0.651, -9.217], [0.001, 2.606, -9.196], [0.002, 7.79, -9.112], [0.001, 5.189, -7.375], [0.0, 10.395, -7.37], [0.0, 3.236, -7.34], [0.001, 8.442, -7.296], [-1.592, 5.838, -6.448], [1.593, 5.837, -6.448], [-1.599, 7.794, -6.42], [1.601, 7.794, -6.419], [1.594, 5.2, -4.607], [1.592, 3.246, -4.583], [-1.594, 5.2, -4.607], [-1.592, 3.246, -4.582], [0.0, 2.599, -3.682], [0.0, 0.642, -3.682], [0.0, 7.792, -3.682], [0.0, 5.836, -3.682], [0.0, 0.002, -1.841], [0.0, 8.433, -1.841], [0.0, 5.196, -1.841], [0.0, 3.239, -1.841], [1.594, 2.599, -0.92], [-1.594, 5.836, -0.92], [-1.594, 2.599, -0.92], [1.594, 5.836, -0.92], [-1.594, 5.196, 0.92], [-1.594, 3.239, 0.92], [1.594, 5.196, 0.92], [1.594, 3.239, 0.92], [0.0, 7.792, 1.841], [0.0, 5.836, 1.841], [0.0, 2.599, 1.841], [0.0, 0.642, 1.841], [0.0, 5.196, 3.682], [0.0, 3.239, 3.682], [0.0, 0.002, 3.682], [0.0, 8.433, 3.682], [-1.594, 2.595, 4.597], [1.594, 5.835, 4.603], [1.594, 2.6, 4.595], [-1.594, 5.839, 4.588], [1.594, 5.194, 6.439], [-1.594, 5.187, 6.41], [1.595, 3.236, 6.444], [-1.595, 3.227, 6.451], [-0.015, 5.832, 7.331], [0.014, 0.638, 7.33], [-0.007, 7.781, 7.358], [0.007, 2.587, 7.356], [0.06, 10.386, 9.169], [-0.062, 5.192, 9.169], [-0.022, 8.438, 9.214], [0.022, 3.244, 9.212], [1.593, 5.899, 9.879], [-1.596, 5.826, 10.118], [-1.595, 7.736, 10.133], [1.595, 7.911, 10.086], [1.594, 5.753, 11.823], [-1.598, 5.753, 12.586], [-1.592, 7.648, 12.098], [1.598, 7.686, 12.057], [0.005, 9.98, 12.087], [-0.007, 4.794, 12.09], [-0.002, 3.161, 13.42], [0.011, 8.355, 13.42], [-1.588, 4.198, 14.438], [1.6, 4.084, 14.479], [0.116, 1.388, 14.45], [-0.111, 6.593, 14.465], [1.602, 7.431, 15.541], [-0.045, 10.161, 15.66], [0.075, 4.975, 15.662], [-1.606, 7.528, 15.889], [-0.134, 3.189, 16.943], [-1.585, 5.717, 17.093], [1.603, 5.767, 17.075], [0.132, 8.376, 16.954], [0.035, 6.744, 18.368], [1.593, 3.832, 18.217], [-1.574, 3.89, 18.39], [0.036, 1.509, 18.323], [1.669, 7.288, 19.679], [-0.048, 10.049, 19.56], [0.066, 4.856, 19.528], [-1.668, 7.364, 19.664]]}}], "notes_on_the_results": {"notes": ["the relaxation of cell 1 stopped before it had settled, so those values aren't a fully relaxed interface's", "at this strain the contact's ideal crystal is unstable, and distorts in the cell as it does in the bulk; the interface energy is rough, since a thin film needn't distort just as that bulk does, and each 0.03 eV an atom between them is worth about 0.3 J/m², or 24% of the interface energy", "the search could add or remove atoms at the chemical potentials given, as if from a reservoir, and the interface energy includes what that gained; had the two crystals been their only source, with pure elements left over, the same cells would give 1.61 J/m², or less if those elements reacted in turn"]}, "run_times": ["structure search with the learned potential PET-MAD (107 atoms): 571 s on 16 vCPUs (AMD EPYC).", "r²SCAN relaxation in our DFT code (107 atoms): 909 s on 16 vCPUs (AMD EPYC).", "r²SCAN single point in our DFT code (107 atoms): 344 s on 16 vCPUs (AMD EPYC).", "relaxation of the strained bulk contact with the learned potential PET-MAD (2 atoms): 15 s on 4 vCPUs (AMD EPYC).", "relaxations of a shaken bulk supercell with the learned potential PET-MAD (32 atoms): 38 s on 16 vCPUs (AMD EPYC).", "r²SCAN relaxation of a bulk supercell of the contact in our DFT code (32 atoms): 63 s on 16 vCPUs (AMD EPYC).", "r²SCAN single point of a bulk supercell of the contact in our DFT code, 2 runs (32 atoms): 15 to 73 s each on 16 vCPUs (Intel Xeon).", "r²SCAN single points of the bulk references in our DFT code (2 atoms): 8 s on 16 vCPUs (Intel Xeon)."]}